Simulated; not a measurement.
{"formula": "FeNi", "space_group": "C2/m", "property": "magnetic ground state among collinear orders", "method": {"name": "r²SCAN", "program": "dft", "known_error": "On metals of V to Ni other than oxides and halides in our tests, it told rightly whether a magnet has a net moment or is an antiferromagnet in 82 of 96, made strong magnets' net moments 14% too large on average, and gave moments to 13 of 22 that have no magnetic order. Its competing phases and elements may have used any of our builds. Put on one zero, their energies agreed within 0.13 meV per atom in nine of ten, but about one magnetic run in fifty ended in another state."}, "notes": ["The moments are spins alone, and a site's is that within a sphere whose radius is about 0.4 of its atom's shortest bond.", "Moments that are too large can reverse the polarisation's sign, as they do in iron.", "r²SCAN puts the magnetic metals Cr, Fe and Co too low in energy beside many of their compounds, so one that has been made can seem unstable, most of all where that element is among its competing phases.", "In our tests r²SCAN made most magnetic metals' net moments too large, a few by over half. A weak moment can be several times too large, and even a large one may not be real."], "caution": "Some of these results are doubtful; see the notes after them.", "values": {"magnetic_order": "ferromagnetic", "kind_of_order_is_decided_in_this_method": true, "net_moment_μB_per_formula_unit": 3.49, "magnetisation_T": 1.81, "site_moments_μB": {"Fe": 2.88, "Ni": 0.78}, "spin_polarisation_at_fermi_level_percent": -55, "list_of_orders": [{"order": "parallel spins", "energy_meV_per_magnetic_atom": 0}, {"order": "spins opposed in none of the Fe–Fe pairs at 2.48 Å, none at 2.91 Å and all at 6.08 Å", "energy_meV_per_magnetic_atom": 16.3}, {"order": "spins opposed in 1/3 of the Fe–Fe pairs at 2.48 Å, half at 2.91 Å and none at 6.08 Å", "energy_meV_per_magnetic_atom": 107}, {"order": "spins opposed in 1/3 of the Fe–Fe pairs at 2.48 Å, half at 2.91 Å and half at 6.08 Å", "energy_meV_per_magnetic_atom": 107}, {"order": "spins opposed in all of the Fe–Fe pairs at 2.48 Å, none at 2.91 Å and none at 6.08 Å", "energy_meV_per_magnetic_atom": 274}]}, "measured": ["Measured on Fe0.5Ni0.5 (alloy, Fm-3m): ordered moment 2.54 μB (single crystal, for Fe, 300 K, disordered, neutron scattering).", "Measured on Fe0.5Ni0.5 (alloy, Fm-3m): ordered moment 0.67 μB (for Ni, neutron diffraction and magnetometry).", "Measured on Fe0.5Ni0.5 (alloy, Fm-3m): ordered moment 0.78 μB (single crystal, for Ni, 300 K, disordered, neutron scattering).", "Measured on Fe50Ni50 (Fm-3m): saturation magnetisation 1.6 T (300 K, saturation flux density, quasi-static).", "Measured on Ni50Fe50 (Fm-3m): saturation magnetisation 1.6 T (nominal composition, typical value).", "Measured on FeNi (alloy, Fm-3m): saturation moment per atom 1.64 μB (magnetic induction).", "Measured on Fe0.5Ni0.5 (alloy, Fm-3m): saturation moment per atom 1.65 μB (magnetisation).", "Measured on Fe0.5Ni0.5 (alloy, Fm-3m): saturation moment per atom 1.69 μB (experimental value quoted from Swartzendruber et al.)."], "structure": {"cell": {"a": 4.221, "b": 2.603, "c": 8.366, "beta": 102.53}, "sites": [["Fe", "4i", 0.2053, 0, 0.3712], ["Ni", "4i", 0.2748, 0, 0.876]], "relaxed_in": "r²SCAN", "starting_structure": "a calculated one from the Alexandria database"}, "ground_state": {"method": "r²SCAN", "program": "dft", "energy_above_hull_meV_per_atom": 91}, "notes_on_the_results": {"notes": ["By their coarse meshes of k-points, the list's energies can be several meV off.", "The polarisation is averaged over about 0.1 eV, and is negative since it favours the minority spin.", "The crystal lies 91 meV per atom above another structure of this formula, a measured one (COD 9010017) in space group P4/mmm.", "This is the lowest state found from 18 collinear starts. The list's distances and energies, per Fe or Ni atom, are from rougher runs with fewer k-points, on the structure relaxed from parallel spins. With the two compared states relaxed and with the full k-points, the best other state lies 15.3 meV per Fe or Ni atom higher. The list leaves out further states, from +128 up."]}}